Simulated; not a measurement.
{"formula": "CoPO4", "space_group": "Pna2_1", "property": "lattice thermal conductivity", "of": {"temperature_K": 300}, "method": {"name": "the phonons' Boltzmann equation with three-phonon, four-phonon and isotope scattering but none by spins, and wave-like tunnelling between branches, on forces from r²SCAN+U", "program": "The DFT code, phono3py 4.13 and FourPhonon 1.3, with our own scripts for the force constants", "known_error": "In our tests near 300 K, some in PBEsol, crystals that were too anharmonic for this method or had imaginary modes came out at 0.3 to 4 times the measured value."}, "notes": ["The crystal is taken as perfectly ordered, and any mixing of its elements on one kind of site, as in a solid solution, would usually lower the conductivity, and greatly if their masses differ widely.", "The forces are those of the antiferromagnetic state that was calculated, at 0 K. Heat that the spins carry is left out, and so is their scattering of phonons. That scattering would lower the lattice's part, above all where the spins are disordered. In our test at 300 K, MnF₂, MnO and MnTe, and NiO and Fe₂O₃ with a U, came out at 0.7 to 1.4 times their measured conductivities, but Cr₂O₃ at 3.4 times.", "An element's sites are numbered in the order in which the structure lists them.", "Wavevectors q are in the reciprocal axes of the conventional cell.", "The remaining notes are on the crystal's structure and ground state.", "In our tests on oxides, the gap in r²SCAN with a U missed measured ones by 0.5 eV on average, and was about as often too wide as too narrow.", "r²SCAN+U can choose the wrong magnetic order, or give one to a crystal that really has none."], "caution": "Some of these results are doubtful; see the notes after them.", "structure": {"cell": {"a": 10.43, "b": 5.08, "c": 6.657}, "sites": [["Co", "4a", 0.1527, 0.1667, 0], ["P", "4a", 0.0963, 0.6687, 0.2552], ["O", "4a", 0.0433, 0.2516, 0.7942], ["O", "4a", 0.1028, 0.3708, 0.2166], ["O", "4a", 0.1448, 0.8126, 0.0669], ["O", "4a", 0.1769, 0.7346, 0.4423]], "relaxed_in": "r²SCAN+U (U = 2.3 eV on Co)", "starting_structure": "a calculated one from the Materials Project"}, "values": {"conductivity_W_per_m_K": null}, "ground_state": {"method": "r²SCAN+U", "program": "dft", "energy_above_hull_meV_per_atom": 68, "magnetic_order": "antiferromagnetic"}, "notes_on_the_results": {"notes": ["Those differ slightly, which adds to the error of any difference between the runs, and can by itself fail a check.", "The conductivity isn't settled, since the calculation gives its phonons a mean width of 11.3% of their frequencies, which is too wide for the method, whose limit is 8%. That width may be the method's error, since the crystal has stiff bonds, with phonons up to 1148 cm⁻¹, and where such bonds swing, as in a molecular ion, this method can overstate four-phonon scattering. Without four-phonon scattering, whose calculated rates are unsure once they are so high, the mean width would be 3.7%. The fitted force constants give no imaginary phonon.", "The solution itself came to 0.90 W/(m K), as a mean over directions. That and the figures below may be far off, and count as no values. In our tests, crystals that were too anharmonic mostly came out at 0.4 to 0.9 times their measured conductivities, but CuI at 4 times. The force constants were fitted to the forces in 70 randomly displaced supercells, with Born charges found by perturbation theory with PBEsol+U, on the crystal as relaxed in that, with a U of 3.32 eV on Co.", "By direction, the solution came to 0.87 W/(m K) in the plane of a and b, and 0.97 along c.", "The heat capacity is 1.86 MJ/(m³ K). In displacements as large as classical thermal motion's, the cubic forces are 15% of the harmonic ones. The strongest bonds set that figure, which says little of a loosely held atom. Over all the modes, most of which carry little heat, the phonons' widths are on average 11.3% of their frequencies, and would be 3.7% without four-phonon scattering. Four-phonon collisions make 59% of the scattering of those that carry the heat.", "Half of the heat is carried by phonons below 51 cm⁻¹, and nine tenths below 238, in a spectrum that reaches 1148 and whose widest gap runs from 655 to 965. Half is carried by free paths of over 1.5 nm, in modes that hold 2.3% of the heat capacity. Half is carried by phonons that are faster than 1.8 km/s, and half by those that live longer than 0.77 ps. These medians follow whichever modes still carry the heat, so more scattering can raise them.", "By frequency, in steps of 50 cm⁻¹ from zero, the shares of the heat are 50, 26, 6, 3, 6, 1, 4 and 2%, with 3% above 400. By branch, counted from the lowest at each wavevector, the first 6 carry 12, 15, 19, 5, 7 and 5%, and the other 66 together 37%.", "These are the 8 modes with the largest shares of the heat on this mesh of 315 wavevectors, each with its number of equivalent wavevectors, its frequency, speed and lifetime, and their joint share: branch 3 at q = (0, 1/9, 0), ×2, 23 cm⁻¹, 2.9 km/s, 17 ps, 6.1%; branch 3 at q = (1/5, 1/9, 0), ×4, 29 cm⁻¹, 3.1 km/s, 5.6 ps, 3.8%; branch 2 at q = (1/5, 0, 0), ×2, 18 cm⁻¹, 2.7 km/s, 11 ps, 3.1%; branch 1 at q = (0, 0, 1/7), ×2, 17 cm⁻¹, 2.1 km/s, 13 ps, 2.5%; branch 3 at q = (0, 1/9, 1/7), ×4, 38 cm⁻¹, 3.6 km/s, 2.4 ps, 2.3%; branch 2 at q = (1/5, 1/9, 1/7), ×8, 28 cm⁻¹, 2.4 km/s, 2.8 ps, 2.0%; branch 1 at q = (1/5, 0, 1/7), ×4, 15 cm⁻¹, 1.8 km/s, 7.9 ps, 1.7%; branch 2 at q = (0, 0, 1/7), ×2, 20 cm⁻¹, 2.9 km/s, 4.6 ps, 1.6%. The modes nearest Γ also stand for the longer waves that the mesh misses, so their shares, and those of the lowest frequencies, depend on the mesh. The four-phonon rates are sampled at random, so the lifetime and share of a mode that is scattered mostly that way can be far off.", "It would be 102% higher without four-phonon scattering, the same with one isotope of each element, and the same by relaxation times, which treat every collision as resisting the flow. Tunnelling between modes gives 63% of it, or 0.57 W/(m K), which is left out of the shares of the heat above. Our own correction for the longest sound waves, which phono3py's mesh samples poorly, gives 5% of the conductivity. In grains of 100 nm, whose walls scatter every phonon, it is 0.88 W/(m K), or 98% as much. That includes 0.57 W/(m K) of tunnelling, which was calculated again with the walls' scattering added to the modes' widths. Of the heat in those grains, tunnelling aside, half is carried below 56 cm⁻¹ and nine tenths below 294, and the lowest three branches carry 42%. With tunnelling, the conductivity within such a grain is 0.85 W/(m K) along a, 0.83 along b and 0.96 along c. Tunnelling isn't calculated again for the mean values without four-phonon scattering and with one isotope of each element, but is held at 0.57 W/(m K).", "By the fitted force constants, the lowest optical mode at Γ is 53 cm⁻¹, moving the atoms mostly along b, with 47% of its kinetic energy on O (18% on O1 and 15% on O3), 38% on Co and 16% on P; and the lowest mode of the waves that double the cell, at q = (1/2, 0, 0), is 23 cm⁻¹, moving the atoms mostly along b, with 42% of its kinetic energy on O (12% on O2 and 10% on O3), 39% on Co and 19% on P. Under 40 cm⁻¹ the fit can be off by tens of cm⁻¹, and can hide a weak instability. A mode can be low because its atoms are heavy, so these shares needn't show which atom is held most loosely.", "At 300 K its phonons are strongly damped. Heat then also shifts their frequencies, which is left out, and can change the value by a third or more. The widths and the four-phonon share may be too high, and the conductivity too low, since the crystal has stiff bonds, with phonons up to 1148 cm⁻¹, and where such bonds swing, as in a molecular ion, this method can overstate four-phonon scattering.", "A separate calculation of its harmonic spectrum, by frozen waves, found no imaginary mode at its own wavevectors.", "The remaining notes are on the crystal's structure and ground state.", "Another structure of this formula, one from the Materials Project in space group Cmcm, lies 53 meV per atom below the crystal.", "Another structure of this formula, one from the Materials Project in space group Pnma, lies 46 meV per atom below the crystal."]}, "run_times": {"this_property": ["Drawing of randomly displaced supercells: 3 s on 4 vCPUs (AMD EPYC).", "r²SCAN+U single point, 73 runs (spin-polarised): from 27 s (96 atoms, 4 k-points) to 5.8 min (120 atoms, 2×2×2 k-mesh) on 16 vCPUs, summing to 1.8 h.", "r²SCAN+U single point, with its SCF unconverged (96 atoms, 8 k-points, spin-polarised): 20 min on 16 vCPUs (Intel Xeon).", "r²SCAN+U single point (96 atoms, 8 k-points, spin-polarised): 37 min on 32 vCPUs (Intel Xeon).", "PBEsol+U single point, 4 runs (24 atoms, spin-polarised): from 14 s (18 k-points, light settings) to 44 s (36 k-points) on 4 vCPUs (Intel Xeon), summing to 1.7 min.", "PBEsol+U single point (24 atoms, 108 k-points, spin-polarised): 16 s on 16 vCPUs (AMD EPYC).", "PBEsol+U search for the lowest filling of the orbitals, 2 runs (24 atoms, 8 k-points, spin-polarised, light settings): 18 to 37 s each on 4 vCPUs (Intel Xeon).", "PBEsol+U relaxation (24 atoms, 36 k-points, spin-polarised, 7 steps): 17 s on 16 vCPUs (AMD EPYC).", "PBEsol+U single point with band energies, 2 runs (24 atoms, 108 k-points, spin-polarised): 34 s (bands at 25 k-points) and 95 s (bands at 70 k-points) on 16 vCPUs (Intel Xeon).", "PBEsol+U DFPT permittivity and Born charges with their ground state (24 atoms, 72 k-points, further k-points of its own for the field's response, spin-polarised): 5.5 min on 16 vCPUs (Intel Xeon).", "phono3py and FourPhonon, phonon Boltzmann transport with three-phonon scattering and randomly sampled four-phonon processes, after a fit of force constants to given forces (24 atoms, 315 three-phonon q-points): 10 min on 16 vCPUs (AMD EPYC).", "Together these used 59 vCPU-hours."]}}